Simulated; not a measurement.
{"formula": "CuS", "space_group": "P6_3/mmc", "property": "relaxed structure and ground state", "method": {"name": "r²SCAN0", "program": "dft", "in_general": "The crystal is relaxed with density functional theory in a plane-wave PAW code, using r²SCAN0, a hybrid of r²SCAN with a quarter of exact exchange, with spin. DFT starts from a learned potential's guess (PET-MAD or PET-OMat) where that lies near the starting structure, and from the starting structure too where the guess goes far. A few collinear magnetic orders are tried wherever a moment survives, and the relaxation keeps the starting symmetry unless such an order lowers it. All this is at 0 K, for perfectly ordered crystals, without zero-point energy, spin–orbit coupling, a Hubbard U or long-range dispersion forces. Here r²SCAN relaxes each crystal first and searches its magnetic orders. r²SCAN0 then relaxes it again on a coarser k-mesh, and its energy is corrected to the usual mesh by the change that r²SCAN shows between the two. In HSE06, where we tested it, that leaves an error of about 2 meV per atom in an insulator, and up to 20 in a metal. Where both functionals give a crystal no moments and a gap of over 0.15 eV, and r²SCAN shows that the coarser mesh displaces its structure, that is corrected in the same way."}, "notes": ["r²SCAN0 began from r²SCAN's result, and ran on a coarser k-mesh. Its energy is corrected to the usual mesh by the change that r²SCAN shows between the two, which in a metal leaves it uncertain by 5 to 20 meV per atom."], "structure": {"cell": {"a": 3.786, "c": 16.348}, "sites": [["Cu", "2c", "1/3", "2/3", 0.25], ["Cu", "4f", "1/3", "2/3", 0.6064], ["S", "2d", "1/3", "2/3", 0.75], ["S", "4e", 0, 0, 0.0628]], "relaxed_in": "r²SCAN0", "starting_structure": "a measured one from the Crystallography Open Database", "before_relaxation": {"space_group": "P6_3/mmc", "cell": {"a": 3.796, "c": 16.382}, "sites": [["Cu", "2c", "1/3", "2/3", 0.25], ["Cu", "4f", "1/3", "2/3", 0.6072], ["S", "2d", "1/3", "2/3", 0.75], ["S", "4e", 0, 0, 0.0637]]}}, "values": {"volume_Å3_per_atom": 16.91, "density_g_per_cm3": 4.69, "formation_energy_eV_per_atom": -0.312, "band_gap_eV": 0.0, "magnetic_order": "none"}, "measured": ["Measured at an unlisted temperature: a = 3.796 Å and c = 16.382 Å (Ohmasa et al., Mineralogical Journal, 1977; COD 9009723). The relaxed volume is 0.7% smaller. In the measured cell, the relaxed fractional coordinates put every atom within 0.02 Å of its measured place."], "notes_on_the_results": {"notes": ["Relaxed CuS: space group P6_3/mmc, 12 atoms in the primitive cell, 16.91 Å³ per atom, 4.69 g/cm³", "Neighbours: Cu1 has 3 S at 2.19 Å [CuS₃ trigonal plane]. Cu2 has 4 S (3 at 2.30 and 1 at 2.35 Å) [CuS₄ tetrahedron]. S1 has 5 Cu (3 at 2.19 and 2 at 2.35 Å). S2 has 1 S at 2.05 Å and 3 Cu at 2.30 Å. The shortest Cu–Cu distance is 3.21 Å.", "Formation energy: −0.312 eV per atom, from fcc Cu (space group Fm-3m) and orthorhombic S₈ (space group Fddd).", "Magnetism: no moments. No lower state with moments came from a search in r²SCAN, or from a start with high spins in r²SCAN0.", "r²SCAN had relaxed the crystal to 16.77 Å³ per atom.", "Band gap (r²SCAN0): none, so it is a metal."]}, "run_times": {"this_calculation": ["r²SCAN single point, 7 runs (12 atoms): from 5 s (98 k-points) to 29 s (72 k-points, spin-polarised) on 4 vCPUs (AMD EPYC), summing to 98 s.", "r²SCAN relaxation (12 atoms, 300 k-points, 5 steps): 13 s on 16 vCPUs (AMD EPYC).", "r²SCAN0 single point, 4 runs (12 atoms, 98 k-points): from 60 s to 2.0 min (spin-polarised) on 16 vCPUs, summing to 6.7 min.", "PBEsol+U single point (12 atoms, 16 k-points, spin-polarised): 3 s on 4 vCPUs (AMD EPYC).", "r²SCAN0 relaxation (12 atoms, 98 k-points, 5 steps): 3.4 min on 16 vCPUs (AMD EPYC).", "Together these used 2.8 vCPU-hours."]}}